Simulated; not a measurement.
{"formula": "Pt5Ag", "space_group": "P4/mmm", "property": "electric field gradients and quadrupole couplings", "method": {"name": "r²SCAN", "program": "dft", "known_error": "In our tests on 74 crystals, none a known magnet or with a U, 83 quadrupole couplings lay typically 10% from the measured ones, but small ones can be far off, and in four salts with nearly degenerate d orbitals Fe's Mössbauer splittings were mostly 1.6 to 3 times too large."}, "notes": ["Spin–orbit coupling is left out, which can move the gradients at and beside Pt. In our tests it moved some heavy elements' by next to nothing, and Bi's in Bi₂Se₃ by over half.", "The gradients are those of the magnetic state, whose order, uneven filling of the orbitals or slight distortion can give a site a gradient or an asymmetry that the structure's symmetry forbids."], "caution": "Some of these results are doubtful; see the notes after them.", "structure": {"cell": {"a": 2.78, "c": 12.099}, "sites": [["Pt", "1a", 0, 0, 0], ["Pt", "2g", 0, 0, 0.3255], ["Pt", "2h", 0.5, 0.5, 0.1626], ["Ag", "1d", 0.5, 0.5, 0.5]], "relaxed_in": "r²SCAN", "starting_structure": "a calculated one from the Alexandria database"}, "values": {"sites": null}, "ground_state": {"method": "r²SCAN", "program": "dft", "energy_above_hull_meV_per_atom": 32, "magnetic_order": "ferromagnetic", "kind_of_order_is_decided_in_this_method": false}, "notes_on_the_results": {"notes": ["The gradients are for atoms at rest. Vzz is the tensor's principal value of largest size, in 10²¹ V/m², and η its asymmetry. A site's number counts its element's sites in the structure's order. None is given as a value, since a gradient at Pt didn't settle.", "The gradient at Pt1 didn't settle, since its Vzz of about +0.49 changes by 0.22 on a coarser mesh of k-points.", "The gradient at Pt2 didn't settle, since its Vzz of about −0.09 changes by 0.05 on a coarser mesh of k-points.", "At Pt3, Vzz = +0.39 along c and η = 0. A coarser mesh of k-points changes it by 12%.", "By Löwdin's projections, Pt3's d orbitals hold 8.94 electrons, and dxy + dx²−y² − (dxz + dyz)/2 − dz² is +0.01, with z along the axis of Vzz. These counts move charge from anions to cations, so they compare only between sites with like neighbours, and to about 0.03 electron. A positive imbalance makes Vzz more positive, but uneven p orbitals, which aren't counted, often outweigh it.", "Vzz at other sites: Ag −2.79.", "At another element's site that isn't called unsure, a coarser mesh of k-points may change the gradient by up to a quarter, or by 0.04 × 10²¹ V/m² where it is small.", "The remaining notes are on the crystal's structure and ground state.", "The magnetic order is undecided, since the lowest states are too close to rank with confidence. DFT often gives a metal weak moments that the real one lacks, so this one's may not be real.", "The moments vanish in a run with spin–orbit coupling, so the magnetic order that is given may exist only without it."]}, "run_times": {"this_property": ["r²SCAN single point with electric field gradients, 2 runs (6 atoms, spin-polarised, 800 eV cutoff): 56 s (2,048 k-points) and 1.9 min (4,232 k-points) on 16 vCPUs (AMD EPYC).", "r²SCAN single point (6 atoms, 900 k-points, spin-polarised): 82 s on 4 vCPUs (AMD EPYC).", "Together these used 50 vCPU-minutes."]}}